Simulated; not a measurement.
{"formula": "ScTiCo4", "space_group": "F-43m", "property": "magnetic ordering temperature, exchange couplings and magnons", "method": {"name": "r²SCAN linear response, with a classical Monte Carlo", "program": "The DFT code and UppASD 6.0.2"}, "notes": ["The spins are turned slightly, with all the electrons free to relax, and the energy is mapped on E = −Σ J e·e over pairs of unit vectors, so a positive J favours parallel spins.", "The Curie–Weiss temperature is much rougher than an ordering temperature, and can have the wrong sign where couplings compete.", "A coupling's neighbours are the number of such pairs that an atom of its first site has, on average.", "The remaining notes are on the crystal's structure and ground state.", "r²SCAN puts the magnetic metals Cr, Fe and Co too low in energy beside many of their compounds, so one that has been made can seem unstable, most of all where that element is among its competing phases.", "r²SCAN can give a metal moments that are too large, or that the real one lacks, and can choose the wrong order."], "caution": "Some of these results are doubtful; see the notes after them.", "structure": {"cell": {"a": 6.79}, "sites": [["Sc", "4a", 0, 0, 0], ["Ti", "4c", 0.25, 0.25, 0.25], ["Co", "16e", 0.625, 0.625, 0.625]], "relaxed_in": "r²SCAN", "starting_structure": "a calculated one from the Alexandria database"}, "values": {"curie_temperature_K": 831, "mean_field_temperature_K": 1200, "curie_weiss_temperature_K": 1200, "model_keeps_the_order": true, "magnon_bandwidth_meV": 873, "spin_wave_stiffness_meV_Å2": 577, "exchange_stiffness_pJ_per_m": 11, "mean_spins_with_what_they_induce_μB": {"Co": 0.97}, "chief_couplings": [{"pair": "Co–Co", "distance_Å": 2.4, "neighbours": 6, "J_meV": 45.4}, {"pair": "Co–Co", "distance_Å": 4.16, "neighbours": 12, "J_meV": 4.8}, {"pair": "Co–Co", "distance_Å": 4.8, "neighbours": 6, "J_meV": -2.9}, {"pair": "Co–Co", "distance_Å": 4.8, "neighbours": 6, "J_meV": 1.6}, {"pair": "Co–Co", "distance_Å": 7.2, "neighbours": 3, "J_meV": 0.9}, {"pair": "Co–Co", "distance_Å": 7.2, "neighbours": 12, "J_meV": -0.6}, {"pair": "Co–Co", "distance_Å": 7.2, "neighbours": 3, "J_meV": 0.4}]}, "ground_state": {"method": "r²SCAN", "program": "dft", "energy_above_hull_meV_per_atom": 41, "magnetic_order": "ferrimagnetic"}, "notes_on_the_results": {"notes": ["In this calculation it is a metal. The moments on Sc (0.50 μB) and Ti (1.01 μB) count as induced, and not as spins. Induced moments are by Hirshfeld's partitioning.", "All of one atom's couplings add up to: Co +310 meV. The model fades them out between 12 and 24 Å, and each sum is of the faded ones, though the chief couplings are given whole.", "In the model this order is stable against every small turn, so no spiral, canting or other order lies lower.", "Moments this small change their size as they turn, which the model leaves out, so the temperatures may be wrong by a factor of two or more.", "The magnons are from linear spin-wave theory without anisotropy. The higher magnons would be broadened by the electrons' spin flips. The model holds these small moments at a fixed size, so its magnons may be far off.", "The response is on a k-mesh of 1,000 points, with a smearing of 0.1 eV.", "A metal's distant couplings converge slowly. In our test on 142 metals of up to 16 atoms, by the force theorem, a k-mesh 1.5 times as fine, with the couplings faded out by 36 Å, changed the mean-field temperature by a median 1%. It changed those stiffnesses and magnon speeds that we would give as values by a median 3%, and one in ten by over 14%, and it reversed the order's stability against small turns in 9 of the metals."]}, "run_times": {"this_property": ["r²SCAN single point (6 atoms, 6×6×6 k-mesh, spin-polarised, light settings): 6 s on 4 vCPUs (AMD EPYC).", "r²SCAN single point with exchange couplings (6 atoms, 10×10×10 k-mesh, spin-polarised): 12 min on 8 vCPUs (Intel Xeon).", "UppASD, classical Heisenberg Monte Carlo temperature scan with the model's ground state and spin waves (4 spins and 5,840 couplings per cell, supercells of some thousands of spins): 9.6 min on 4 vCPUs (AMD EPYC).", "Together these used 2.2 vCPU-hours."]}}